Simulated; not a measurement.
{"formula": "SnV2O6", "space_group": "P-31m", "property": "relaxed structure and formation energy", "method": {"name": "r²SCAN", "program": "dft", "known_error": "On oxides and halides in our tests, it missed measured formation enthalpies by 0.07 eV per atom and volumes by 1% on average. Its competing phases and elements may have used any of our builds. Put on one zero, their energies agreed within 0.13 meV per atom in nine of ten, but about one magnetic run in fifty ended in another state."}, "notes": ["A learned potential took the relaxation's first steps, and DFT finished it. No distortion of lower symmetry was looked for, except any that an order of spins or orbitals brings, so the crystal may be unstable against one.", "The values with spin–orbit coupling rest on a further run, with no atom moved and the spins started along c. All the others leave it out.", "The hull is built from a list of measured and predicted phases of these elements, in the same method. Most of those were relaxed by a learned potential and then loosely by DFT, which in a few left the potential's cell as it was.", "In our tests the cohesive energies of 22 transition metals missed by 0.4 eV per atom on average, and a compound carries its elements' errors in proportion.", "The formation energy is relative to grey Sn, bcc V and O₂ molecules.", "Without a U, r²SCAN can turn an insulating oxide or halide with moments into a metal.", "r²SCAN can give a metal moments that are too large, or that the real one lacks, and can choose the wrong order."], "caution": "Some of these results are doubtful; see the notes after them.", "structure": {"cell": {"a": 4.873, "c": 4.545}, "sites": [["Sn", "1a", 0, 0, 0], ["V", "2d", "1/3", "2/3", 0.5], ["O", "6k", 0.3454, 0, 0.2658]], "relaxed_in": "r²SCAN", "before_relaxation": {"source": "a calculated one, made by putting other elements into a structure from the Materials Project or the Crystallography Open Database and relaxing it with the learned potential PET-OMat", "space_group": "P-31m", "cell": {"a": 5.012, "c": 4.535}, "sites": [["Sn", "1a", 0, 0, 0], ["V", "2d", "1/3", "2/3", 0.5], ["O", "6k", 0.3466, 0, 0.2658]]}}, "values": {"formation_energy_eV_per_atom": -2.33, "energy_above_hull_meV_per_atom": 52, "cohesive_energy_eV_per_atom": 5.62, "band_gap_eV": 0.0, "states_at_fermi_level_per_eV_per_atom": 0.05, "unenhanced_sommerfeld_coefficient_mJ_per_K2_per_mol_of_atoms": 0.12, "density_g_per_cm3": 5.62, "volume_Å3_per_atom": 10.39, "magnetic_order": "ferromagnetic", "kind_of_order_is_decided_in_this_method": true, "net_moment_μB_per_formula_unit": 2.0, "formation_energy_with_spin_orbit_eV_per_atom": -2.327, "band_gap_with_spin_orbit_eV": 0.0, "states_at_fermi_level_with_spin_orbit_per_eV_per_atom": 0.05, "dimensions_of_bonding": 3, "is_polar": false, "nearest_neighbours_Å": {"V–O": 1.92, "Sn–O": 2.07}, "neighbours": {"Sn": "6 O at 2.07 Å [SnO₆ octahedron]", "V": "6 O at 1.92 Å [VO₆ octahedron, angles 86 to 92°]", "O": "2 V at 1.92 Å and 1 Sn at 2.07 Å"}, "shortest_distances_of_other_pairs_Å": {"V–V": 2.81, "Sn–V": 3.62}, "lowest_mixture_of_other_formulas": [{"formula": "VO2", "space_group": "C2/m", "share_of_atoms": 0.667, "formation_energy_eV_per_atom": -2.638, "structure_is_from": "our own calculations"}, {"formula": "SnO2", "space_group": "P4_2/mnm", "share_of_atoms": 0.333, "formation_energy_eV_per_atom": -1.869, "structure_is_from": "the Materials Project"}], "energy_above_that_mixture_meV_per_atom": 52}, "notes_on_the_results": {"notes": ["The states at the Fermi level are averaged over about 0.1 eV. Its bands overlap so little that this average may be what gives it most of them, so they and the Sommerfeld coefficient are only rough.", "Through its 6 O, Sn shares corners with 12 V. Through its 6 O, V shares edges with 3 V, and corners with 6 Sn.", "Another structure of this formula, one built by analogy with a form of PbV₂O₆, in space group C2/m, lies 77 meV per atom above the crystal.", "A distortion to a lower symmetry strains the crystal by up to 1.2% and shifts atoms by up to 0.06 Å, which is averaged out in the structure that is given. Before that averaging, V has 6 O (2 at 1.87, 2 at 1.94 and 2 at 1.96 Å).", "It has no gap, as the valence and conduction bands overlap, by at least 0.10 eV.", "With spin–orbit coupling it has no gap, as the valence and conduction bands, of both spins together, overlap by at least 0.10 eV. Without it there is none, as they overlap by at least 0.10 eV. The two overlaps come from different k-points, so a change in them needn't all be the coupling's."]}, "run_times": {"relaxation_and_ground_state": ["r²SCAN single point, 12 runs (9 atoms): from 4 s (324 k-points, light settings) to 15 s (252 k-points, spin-polarised, light settings) on 4 vCPUs (AMD EPYC), summing to 98 s.", "r²SCAN single point, 15 runs (spin-polarised): from 5 s (18 atoms, 196 k-points, light settings) to 27 s (18 atoms, 500 k-points) on 16 vCPUs (AMD EPYC), summing to 2.7 min.", "r²SCAN relaxation, 5 runs (spin-polarised): from 15 s (9 atoms, 576 k-points, 6 steps) to 39 s (18 atoms, 245 k-points, 8 steps) on 16 vCPUs (AMD EPYC), summing to 2.0 min.", "r²SCAN single point (18 atoms, 196 k-points, spin-polarised, light settings): 6 s on 16 vCPUs (AMD EPYC).", "r²SCAN single point with band energies, 6 runs (9 atoms, 960 k-points, spin-polarised): from 10 s (bands at 30 k-points) to 29 s (bands at 1,137 k-points) on 16 vCPUs (AMD EPYC), summing to 1.8 min.", "r²SCAN single point with density of states (9 atoms, 216 k-points, 1,728-point k-mesh for the density of states, spin-polarised): 13 s on 16 vCPUs (AMD EPYC).", "r²SCAN+SOC single point with density of states (9 atoms, 216 k-points, 1,728-point k-mesh for the density of states): 73 s on 16 vCPUs (AMD EPYC).", "r²SCAN+SOC single point with band energies (9 atoms, 216 k-points, bands at 22 k-points): 29 s on 16 vCPUs (AMD EPYC).", "Together these used 2.4 vCPU-hours."]}}